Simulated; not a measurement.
{"formula": "BaAu2GeSe3S", "space_group": "P1", "property": "spin–orbit splittings at the band edges", "method": {"name": "r²SCAN with spin–orbit coupling", "program": "dft", "known_error": "In our tests on 11 semiconductors with no atom heavier than tellurium, r²SCAN's split-off energies were typically 5% under the measured ones (in Carrier and Wei, arXiv:cond-mat/0403409), while its gaps are usually too narrow, and its spin splittings have had only one test against measurement (Sakano et al., arXiv:1205.3005)."}, "notes": ["The bands, and so the gap, were made self-consistent with spin–orbit coupling, with no atom moved.", "Coordinates of k are in the reciprocal axes of the conventional cell."], "caution": "The crystal's structure or ground state is in some doubt; see the notes after the results.", "structure": {"cell": {"a": 6.605, "b": 6.539, "c": 6.601, "alpha": 77.55, "beta": 59.74, "gamma": 60.65}, "sites": [["Ba", "1a", 0, 0, 0], ["Au", "1a", 0.4775, 0.3375, 0.6877], ["Au", "1a", 0.5014, 0.6854, 0.3264], ["Ge", "1a", -0.0007, 0.5015, 0.5115], ["Se", "1a", 0.3769, 0.4917, 0.1614], ["Se", "1a", 0.6251, 0.849, 0.5204], ["Se", "1a", 0.9589, 0.1625, 0.5011], ["S", "1a", 0.0226, 0.508, 0.8376]], "relaxed_in": "r²SCAN+rVV10", "starting_structure": "a calculated one from the Open Quantum Materials Database"}, "values": {"r²SCAN_gap_without_the_coupling_eV": 0.83, "r²SCAN_gap_with_the_coupling_eV": 0.79, "valence_top_at": "near k = (0.06, −0.47, 0.53)", "conduction_bottom_at": "near k = (0, 0.49, −0.51)", "valence_spin_splitting_meV": 27, "valence_spin_splitting_coefficient_α_eV_Å": 0.28, "conduction_spin_splitting_meV": 5, "conduction_spin_splitting_coefficient_α_eV_Å": 0.17}, "ground_state": {"method": "r²SCAN+rVV10", "program": "dft", "energy_above_hull_meV_per_atom": 25, "magnetic_order": "none"}, "notes_on_the_results": {"notes": ["Without the coupling, neither edge is a threefold level that lies clear of the other bands, so no split-off energy is given.", "Spins at the valence edge: the band's two branches lie 27 meV apart. The edge lies 0.059 Å⁻¹ from the zone-boundary point k = (0, 0.5, −0.5), where time reversal makes them meet, and 7.0 meV higher than the band there. Near that point they part by 2αk, with a linear coefficient α of 0.28 eV Å roughly across [3 2 −3] and 0.17 along it. The spins point towards the point or away from it, in a radial pattern, one way where k lies along [1 −1 −1] and the other way where it lies across that. Their component along any one axis makes up at most 46% of their squared length, with each direction of k weighted by its splitting squared. Rashba's pattern makes up 0% of the spins' squared length, with the same weights.", "Spins at the conduction edge: the band's two branches lie 5.4 meV apart. The edge lies 0.017 Å⁻¹ from the zone-boundary point k = (0, 0.5, −0.5), where time reversal makes them meet, and 1.1 meV lower than the band there. Near that point they part by 2αk, with a linear coefficient α of 0.17 eV Å roughly along [3 −2 −2], 0.09 roughly along [1 0 1], and next to nothing at right angles to both. The spins mix Rashba's pattern with Dresselhaus's. Their component along any one axis makes up at most 78% of their squared length, with each direction of k weighted by its splitting squared. Rashba's pattern makes up 18% of the spins' squared length, with the same weights.", "The remaining notes are on the crystal's structure and ground state.", "At its size, the gap in r²SCAN+rVV10 is typically 20 to 40% too narrow, by our tests, and can be under half the real one."]}, "run_times": {"this_property": ["r²SCAN single point (8 atoms, 4×4×4 k-mesh): 18 s on 4 vCPUs (AMD EPYC).", "r²SCAN single point (8 atoms, 6×6×6 k-mesh): 14 s on 16 vCPUs (AMD EPYC).", "r²SCAN single point with band energies (8 atoms, 5×5×5 k-mesh, bands at 260 k-points): 33 s on 16 vCPUs (AMD EPYC).", "r²SCAN single point with band energies (8 atoms, 5×5×5 k-mesh, bands at 7 k-points): 31 s on 4 vCPUs (AMD EPYC).", "r²SCAN+SOC single point with band energies (8 atoms, 4×4×4 k-mesh, with a search for the band edges over many further k-points): 73 s on 16 vCPUs (AMD EPYC).", "Together these used 35 vCPU-minutes."]}}